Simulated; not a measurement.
{"formula": "CuPtTeO6", "space_group": "C2/c", "property": "refractive index and optical absorption", "method": {"name": "r²SCAN by independent particles, moved to HSE06's gap, without excitons, local fields, phonons or spin–orbit coupling", "program": "dft", "known_error": "We have no test on magnets, and in our tests on 54 other crystals with direct gaps over 1.2 eV, it missed the refractive index measured below the gap by 3% on average."}, "notes": ["The onsets share the error of HSE06's gap. In our tests on nine magnetic oxides of copper, HSE06's gap was always wider than the measured one, by 1.4 eV on average.", "Coordinates of k are in the reciprocal axes of the conventional cell.", "The remaining notes are on the crystal's structure and ground state.", "r²SCAN binds monovalent Cu in oxides too weakly against divalent Cu and the metal, by about 0.1 eV for each Cu atom in our test against measurement. So it makes Cu₂O unstable against CuO and Cu, though the real one is stable.", "r²SCAN can choose the wrong magnetic order, or give one to a crystal that really has none."], "caution": "Some of these results are doubtful; see the notes after them.", "values": {"refractive_index_at_long_wavelengths": 2.32, "electronic_permittivity": 5.39, "refractive_index_at_589_nm": 2.46, "refractive_index_at_589_nm_by_polarisation": {"at 21° from c": 2.34, "at 27° from a": 2.49, "along b": 2.56}, "birefringence_at_long_wavelengths": 0.189, "birefringence_at_589_nm": 0.217, "abbe_number": null, "onset_of_direct_absorption_at_1_per_μm_eV": 2.66, "onset_above_band_gap_eV": 0.11, "onset_of_direct_absorption_at_10_per_μm_eV": 2.89, "direct_absorption_at_589_nm_per_μm": 0, "efficiency_of_an_ideal_solar_cell_0.5_μm_thick_by_direct_absorption_percent": 9.1}, "structure": {"cell": {"a": 5.277, "b": 8.661, "c": 8.958, "beta": 96.06}, "sites": [["Cu", "4a", 0, 0, 0], ["Pt", "4e", 0, 0.3263, 0.25], ["Te", "4e", 0, 0.6626, 0.25], ["O", "8f", 0.1304, 0.4989, 0.1344], ["O", "8f", 0.1551, 0.1797, 0.6322], ["O", "8f", 0.1687, 0.1675, 0.1272]], "relaxed_in": "r²SCAN", "starting_structure": "a calculated one from the Alexandria database"}, "ground_state": {"method": "r²SCAN", "program": "dft", "energy_above_hull_meV_per_atom": 22, "magnetic_order": "antiferromagnetic"}, "notes_on_the_results": {"notes": ["Every transition is moved up by 1.94 eV, which makes the least direct gap 2.64 eV, as in HSE06. The band gap in HSE06 is 2.54 eV, and without phonons nothing is absorbed between the two.", "The transition across r²SCAN's least direct gap, at a point near k = (0.05, 1, 0.41), is forbidden or nearly so: its Kane energy 2|p|²/m is under 0.01 eV. No transition at that point up to 3.0 eV higher has a mean Kane energy of 1 eV.", "Some polarisation reaches 1 per μm at 2.64 eV, and at 2.73 eV all of them do, a spread of 0.09 eV. The first polarisation lies along b and the last at 21° from c, 90° apart.", "Up to 10 eV, the mean ε₂, smoothed, has peaks of 3.1 at 3.3 eV, 6.2 at 6.1 eV and 6.5 at 8.3 eV.", "The mean index rises by 0.1958 from 656 to 486 nm, for an Abbe number of 7.5, which doesn't count, since the crystal absorbs at or near those wavelengths.", "Sunlight (AM1.5G) offers 5.7 mA/cm² above the band gap of 2.54 eV, of which a film 500 nm thick on a mirror, with no reflection at its front, absorbs 4.4 by direct transitions. With only the radiative loss of a perfect absorber with that gap, a film's efficiency would be 9.1%. That is as uncertain as the absorption near the edge.", "The shift exceeds the gap that it corrects, so the strength of the absorption near the edge is uncertain. Where that absorption is strong, the index is uncertain too, even at long wavelengths. In a magnet one shift for all transitions is crude, and those within an ion's own shell, which colour many such crystals, are missing. If p, d or f levels of Pt and Te form a band edge, spin–orbit coupling mixes them, which can brighten a weak or forbidden transition, though not one that parity forbids, and can shrink the spread between polarisations.", "The remaining notes are on the crystal's structure and ground state.", "The crystal's relaxation began in space group P-31c with 18 atoms in the primitive cell, and didn't keep that symmetry.", "Against the structure on which the magnetic orders were first compared, the lowest one's relaxation strains the crystal by up to 7.3% and shifts atoms by up to 0.12 Å.", "Without a U, the gap in r²SCAN of a compound with moments on an open d shell can be several times too narrow."]}, "run_times": {"this_property": ["HSE06 single point with band energies (18 atoms, 45 k-points, bands at 9 k-points, spin-polarised): 83 s on 16 vCPUs (AMD EPYC).", "r²SCAN single point with independent-particle optics, 2 runs (18 atoms, 196 k-points, spin-polarised): 80 s (1 k-point for the optics, 33 empty bands) and 16 min (58 empty bands) on 16 vCPUs (AMD EPYC).", "Together these used 4.9 vCPU-hours."]}}